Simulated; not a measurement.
{"property": "capture of carriers at a defect's level", "host": "β-Ga₂O₃", "formula": "Ga2O3", "space_group": "C2/m", "defect": "F on a site of O next to Mg on a site of Ga", "symbol": "F_O–Mg_Ga", "level": "(+1/0)", "lies_on": "site 1 of O's 3 kinds (3 Ga at a mean 1.91 Å in the crystal) and site 2 of Ga's 2 kinds (6 O at a mean 2.00 Å in the crystal)", "series": ["Capture at the levels of F_O–Mg_Ga in β-Ga₂O₃", "Capture at the (+1/0) level of F_O in β-Ga₂O₃, alone and with a neighbouring defect", "Capture at the (+1/0) level of Mg_Ga in β-Ga₂O₃, alone and with a neighbouring defect"], "method": "Every value is calculated by DFT, and not measured, in our plane-wave PAW DFT code. Each is under its method's name: the screened hybrid HSE06; DD-r²SCAN, which is r²SCAN with a share of 1/ε∞ = 0.265 of unscreened exact exchange; the middle-range hybrid HISS; or plain r²SCAN, whose gap is too narrow. The cell has 170 sites, on r²SCAN's lattice, with one mean-value k-point and smooth cutoffs centred on 510 eV (HSE06 and HISS) and 570 eV (DD-r²SCAN and r²SCAN). Each charge's start came from a search of many sites, shapes and spins in r²SCAN and HSE06, on an earlier build. HSE06 relaxed those starts. To find two states that a downhill path joins, one charge's structure is then given the other charge and relaxed. Each method relaxed both states at those spins, and followed each along the line through the minima, with closed shells kept unpolarised. Lower electronic states were searched for at both minima's structures, and not at the other points. The points take a looser SCF tolerance than the default, which moved a test's energy by under 0.2 meV. Where the carrier leaves its orbital on the defect, the difference of the two curves is extended as a straight line. Levels have Kumagai and Oba's correction (Phys. Rev. B 89, 195205), and count from that method's own band edges. The ions beyond the cell are added, as a second vibration that a point charge displaces, to the relaxation energies, Huang–Rhys factors, light, barriers and cross-sections. Cross-sections follow Alkauskas, Yan and Van de Walle (Phys. Rev. B 90, 075202), on each method's anharmonic curves. All take HSE06's electron–phonon coupling with the bands within 26 meV of the edge, uncorrected for the cell's charge, and a point charge's Sommerfeld factor at HSE06's harmonic mean mass. That analysis is by our own code. There is no spin–orbit coupling, dispersion term, vibrational entropy or narrowing of the gap by vibrations.", "lab_check": {"result": "This kind missed most of the marks that were set before it was compared with measurements. Only its levels passed. The figures are HSE06's, mostly for Si, Ge and GaN, and no gate oxide or silicon nitride was checked.", "levels": "Passed in HSE06 and DD-r²SCAN, and missed in the other two. 55 of 57 were found, and missed by 0.13 eV on average (10% of the gap), and by up to 0.67. DD-r²SCAN's missed by 0.13, HISS's by 0.18 and r²SCAN's by 0.28. Differences within a host missed by 0.14 eV, which is 90% of their mean size, though those over 0.2 eV had the right sign in 93% of pairs. The only three in oxides (Ga₂O₃ and ZnO) were all about 0.4 eV too shallow (34 to 71% of their depth). HSE06's gaps of GaN and AlN are 8% too narrow, and the other hybrids' 5 to 16% too wide. Oxides' gaps may be further off.", "relaxation_energies": "Missed. 20 were too large by 0.17 eV on average (53% of the measured mean), as an offset and not a factor, and the other hybrids' were larger still. In GaN about 0.07 eV of that comes from how the measured ones are defined. Changes within a host were good to 28%, and those over 0.1 eV had the right sign in 96% of pairs. Ten phonon energies were 37% too low, largely as they leave out the ions beyond the cell.", "light": "Missed. All 16 energies were too low, by 0.45 eV on average (17%; DD-r²SCAN's missed by 12% and HISS's by 11%) and by up to 1.3 in ZnO, though changes over 0.2 eV within a host all had the right sign. Ten widths in GaN were within 11% on average, but their order was unreliable.", "cross_sections": "Missed badly. 30 of 44 got a value. The 16 that release under three times their relaxation energy were off by a median factor of 10, and by up to 10⁵. The other 14 were off by a median factor of about 6,000, and by up to 10¹⁰ or more, nearly all too low, as were all 7 at attractive centres.", "barriers": "Missed. The cross-sections' own had a value for only 11, which missed by 0.02 eV on average, or as much as their size. Of the 16 classical barriers on the curves, 8 were under 0.1 eV, and the rest were 0.12 to 2.3 eV. So a high barrier or a small cross-section here doesn't show that the real capture is slow."}, "known_error": "A random sample, of 69 levels of 25 defects, was repeated in HSE06 in a cell about twice as large, at one k-point. In gaps over 2 eV the levels moved by 0.3% of the gap on average, the relaxation energies by 1.5% of their mean and the barriers by 5% of theirs. In narrower gaps those were 1.3%, 7% and 27%, the last mostly in a few cases. Cross-sections typically moved under twofold, but at worst by over 10⁵ (in Ge). By the later, fuller set of those repeats, about one in nine distances between the minima, and one in seven Huang–Rhys factors, moved by 10% or more. Searching 26 crossings in all coordinates changed their barriers by about 20% of their mean, and lowered 5 by over 0.1 eV. In a small cell, VASP's HSE06 repeated 172 sums of the two relaxation energies to 0.3% of their mean in the wider gaps, and to 0.5% in the narrower. In one more it ended in another electronic state, and was 55% higher. A barrier that rests on an extended curve is rough. Searching 61 defects again, with three times the random moves, found a lower state at 7 of their 183 stable charges (4%).", "definitions": "Q is the mass-weighted distance along the straight line from the higher charge's minimum (x = 0) to the lower's (x = 1). A charge's relaxation energy is its energy at the other's structure above its own minimum. Its phonon energy is from the cell's curvature along Q about that minimum, and its Huang–Rhys factor counts the phonons in its relaxation. A barrier on the curves is the least classical energy at which the two states meet, with the carrier at its band's edge. Tunnelling or a crossing off the line can make a real activation energy far lower, and a repulsive centre's field adds to it. Marcus's is (released − λ)²/4λ, for the mean relaxation energy λ, where the two are within twofold. A capture is inverted if it releases more than the final charge's relaxation energy. Light's energies are vertical ones, between the level and that band's edge. They're given where they lie in the gap and both charges keep the carrier on the defect, and don't show that it glows. A width is at half height, for a Gaussian. It takes one vibration along the line for all those in the cell, and so is narrower than they would give wherever soft and stiff ones both take part. A cross-section is for direct capture by many phonons alone, into one final structure, and is the coefficient over √(3kT/m), with the density-of-states mass. It leaves out capture through excited or hydrogen-like states, other vibrations, Auger capture and light, so a real one can be far larger. The carrier is taken to be in its band, though many oxides trap holes by themselves. A host's atom between the sites, with an empty site beside it, has sometimes just swung aside by about 1 Å, with its bonds whole. A small v is a vacancy.", "notes_with_values_in_HSE06_unless_they_name_another_method": ["In this host HSE06 traps a hole with no defect, about 0.24 eV from its band's edge. So a defect binds one only by as much as its level is deeper than that.", "Some of these results are doubtful; see the notes after them."], "band_gap_eV": {"HSE06": 4.21, "DD-r²SCAN": 5.54, "HISS": 5.39, "r²SCAN": 3.02}, "level_above_valence_band_eV": {"HSE06": 0.49, "DD-r²SCAN": 1.29, "HISS": 1.12, "r²SCAN": -0.08}, "distance_between_the_minima_u½Å": {"HSE06": 2.69, "DD-r²SCAN": 2.81, "HISS": 2.89, "r²SCAN": 0.79}, "longest_move_of_an_atom_Å": {"HSE06": 0.21, "DD-r²SCAN": 0.22, "HISS": 0.22, "r²SCAN": 0.04}, "part_of_each_relaxation_energy_from_ions_beyond_the_cell_eV": 0.3, "states": [{"charge": 1, "net_spin_μB": 1, "structure_in_HSE06": "One F lies on a 3-fold site of O, with 2 Ga at 1.90 to 2.21 Å and 1 Mg at 2.11 Å. One Mg lies on a 6-fold site of Ga, with 5 O at 1.96 to 2.13 Å and 1 F at 2.11 Å. Those two atoms are 2.11 Å apart.", "relaxation_is_a_rough_one_from_an_extended_curve_in": "HSE06 and r²SCAN", "relaxation_energy_eV": {"HSE06": 0.94, "DD-r²SCAN": 1.25, "HISS": 1.38, "r²SCAN": 0.36}, "phonon_energy_meV": {"HSE06": 30, "DD-r²SCAN": 32, "HISS": 32, "r²SCAN": 26}, "Huang_Rhys_factor": {"HSE06": 25.0, "DD-r²SCAN": 33.0, "HISS": 37.0, "r²SCAN": 6.2}}, {"charge": 0, "net_spin_μB": 0, "structure_in_HSE06": "One F lies on a 3-fold site of O, with 2 Ga at 1.90 to 2.19 Å and 1 Mg at 2.13 Å. One Mg lies on a 6-fold site of Ga, with 5 O at 1.98 to 2.13 Å and 1 F at 2.13 Å. Those two atoms are 2.13 Å apart.", "relaxation_energy_eV": {"HSE06": 1.35, "DD-r²SCAN": 1.49, "HISS": 1.56, "r²SCAN": 0.41}, "phonon_energy_meV": {"HSE06": 37, "DD-r²SCAN": 38, "HISS": 38, "r²SCAN": 39}, "Huang_Rhys_factor": {"HSE06": 32.0, "DD-r²SCAN": 35.0, "HISS": 37.0, "r²SCAN": 6.6}}], "electron_capture": {"reaction": "F_O–Mg_Ga(+1) + e⁻ → F_O–Mg_Ga(0)", "centre": "attractive", "energy_released_eV": {"HSE06": 3.71, "DD-r²SCAN": 4.25, "HISS": 4.27, "r²SCAN": 3.1}, "barrier_rests_on_an_extended_curve_in": "r²SCAN", "barrier_on_the_curves_eV": {"r²SCAN": "2.5 to over 2.5, by where the extension begins"}, "Marcus's_barrier_eV": {"HSE06": 1.44, "DD-r²SCAN": 1.52, "HISS": 1.34, "r²SCAN": "over 2.5"}, "emitted_light_eV": {"HSE06": 2.36, "DD-r²SCAN": 2.76, "HISS": 2.71, "r²SCAN": 2.69}, "its_width_at_0_K_eV": {"HSE06": 0.58, "DD-r²SCAN": 0.6, "HISS": 0.61, "r²SCAN": 0.41}, "absorbed_light_that_frees_the_carrier_eV": {"DD-r²SCAN": 5.5}, "doubts_on_the_cross_section": "The coupling along the line is very weak, as it is where symmetry forbids it, so other vibrations, or a band just past the edge, may carry the capture. An attractive centre often captures much faster through its hydrogen-like states.", "direct_multiphonon_cross_section_at_300_K_cm²": {"HSE06": "under 1e-24", "DD-r²SCAN": "under 1e-24", "HISS": "under 1e-24"}, "in_HSE06": {"coupling_eV_per_u½Å": 0.0013, "coupling_taken_at": "F_O–Mg_Ga(+1)", "Sommerfeld_factor_at_300_K": 7.7}}, "hole_capture": {"reaction": "F_O–Mg_Ga(0) + h⁺ → F_O–Mg_Ga(+1)", "centre": "neutral", "energy_released_eV": {"HSE06": 0.49, "DD-r²SCAN": 1.29, "HISS": 1.12, "r²SCAN": -0.08}, "barrier_rests_on_an_extended_curve_in": "HSE06, DD-r²SCAN and r²SCAN", "barrier_on_the_curves_eV": {"HSE06": 0.07, "DD-r²SCAN": 0.0, "HISS": 0.02}, "Marcus's_barrier_eV": {"HSE06": 0.09, "DD-r²SCAN": 0.0, "HISS": 0.02, "r²SCAN": 0.14}, "absorbed_light_that_frees_the_carrier_eV": {"HSE06": 1.85, "DD-r²SCAN": 2.78, "HISS": 2.68, "r²SCAN": 0.33}, "doubts_on_the_cross_section": "A value over 1.1e-14 cm² passes what s-wave scattering allows at 300 K, so it only shows that the capture is very fast.", "direct_multiphonon_cross_section_at_300_K_cm²": {"HSE06": 4.8e-15, "DD-r²SCAN": 5.3e-14, "HISS": 3.3e-14, "r²SCAN": 2.3e-17}, "its_range_among_the_hybrids_in_decades": 1.0, "in_HSE06": {"coupling_eV_per_u½Å": 0.041, "coupling_taken_at": "F_O–Mg_Ga(+1)", "Sommerfeld_factor_at_300_K": 1.0, "coefficient_at_300_K_cm³_per_s": 2.9e-08, "cross_section_cm²": {"150 K": 3.7e-15, "450 K": 5.8e-15}, "its_activation_energy_near_300_K_eV": 0.01}}, "agreement_between_methods": {"the_level_lies": {"in the gap's lower half": "HSE06, DD-r²SCAN and HISS", "outside the gap": "r²SCAN"}, "the_lower_barrier_on_the_curves_is": {"the hole's": "HSE06, DD-r²SCAN and HISS"}, "the_electron's_capture_is": {"inverted": "HSE06, DD-r²SCAN, HISS and r²SCAN"}, "the_hole's_capture_is": {"not inverted": "HSE06, HISS and r²SCAN", "inverted": "DD-r²SCAN"}, "range_of_λ_among_the_hybrids_as_percent_of_its_mean": 24}, "atoms_in_HSE06": {"orbital_that_takes_the_carrier": "By Löwdin's projections at x = 0.5 and one k-point, which can make like atoms differ, it has 68% on O5 (mostly p) and 5% on O1 (mostly p), and 3% on the half of the atoms that is furthest from the defect.", "bonds_and_near_distances_that_change_most_Å_from_+1_to_0": ["O5–Ga3 2.106 → 1.901", "Ga3–O7 1.977 → 2.110", "O5–Mg1 2.128 → 2.008", "Ga4–O5 1.917 → 1.799", "O3–Mg1 2.046 → 2.133", "O6–Ga5 2.138 → 2.058"], "columns": "atom | place at x = 0, in Å from the defect's middle | move to x = 1, in Å | moments at x = 0 and 1, in μB | Bader charges likewise", "nearest_atoms": ["F1 | 0.20 0.76 -0.71 | 0.01 0.01 -0.01 | 0.00 0.00 | -0.83 -0.83", "Mg1 | -0.20 -0.76 0.71 | 0.02 -0.08 -0.08 | 0.01 0.00 | 1.76 1.76", "Ga1 | -0.32 0.75 -2.54 | -0.01 -0.01 -0.01 | 0.00 0.00 | 2.01 2.01", "O1 | -2.08 -0.78 0.17 | -0.03 0.02 0.03 | 0.03 0.00 | -1.38 -1.39", "O2 | 1.76 -0.77 1.25 | 0.01 0.02 0.03 | 0.01 0.00 | -1.40 -1.40", "O3 | -0.32 0.85 1.97 | 0.00 -0.02 -0.02 | 0.00 0.00 | -1.39 -1.39", "O4 | -0.32 -2.37 1.99 | 0.01 0.01 0.03 | 0.00 0.00 | -1.39 -1.40", "O5 | 0.14 -2.34 -0.68 | 0.10 -0.02 0.07 | 0.82 0.00 | -0.82 -1.40", "Ga2 | -0.21 2.39 0.73 | 0.00 -0.02 -0.01 | 0.00 0.00 | 2.06 2.06", "Ga3 | -0.18 -3.90 0.69 | 0.03 0.10 -0.14 | 0.01 0.00 | 2.05 2.05", "Ga4 | -0.31 -2.31 -2.54 | 0.06 -0.01 0.20 | 0.01 0.00 | 1.98 1.97", "O6 | 1.72 -3.80 1.23 | 0.02 -0.03 0.04 | 0.01 0.00 | -1.34 -1.35", "O7 | -0.32 -5.36 2.02 | 0.00 0.01 -0.04 | 0.00 0.00 | -1.35 -1.34", "O8 | 2.57 -3.78 -1.81 | 0.06 -0.03 -0.01 | 0.02 0.00 | -1.33 -1.34", "Ga5 | 1.58 -5.35 2.69 | -0.01 0.02 -0.03 | 0.00 0.00 | 2.05 2.05"]}, "curves_in_HSE06": {"columns": "x | Q in u½Å | the cell's energy in eV above its own minimum, of F_O–Mg_Ga(+1) | of F_O–Mg_Ga(0). Brackets mark a point that the curve leaves out, as one charge's electrons are changing their state there or before it, and a dash one that wasn't obtained.", "points": ["-1.80 | -4.85 | 2.603 | 6.869", "-1.32 | -3.55 | 1.398 | 4.932", "-0.86 | -2.31 | 0.598 | 3.324", "-0.42 | -1.14 | 0.145 | 2.039", "0.00 | 0.00 | 0.000 | 1.057", "0.25 | 0.67 | 0.049 | 0.613", "0.50 | 1.34 | 0.188 | 0.281", "0.75 | 2.02 | 0.381 | 0.073", "1.00 | 2.69 | (0.544) | 0.000", "1.35 | 3.63 | (0.756) | 0.154", "1.68 | 4.52 | – | 0.618", "2.01 | 5.40 | – | 1.420", "2.34 | 6.29 | – | 2.622"]}, "host_crystal": {"primitive_cell_Å": ["0.0000 3.0398 0.0000", "-1.3888 0.0000 5.6410", "6.1283 -1.5199 0.0022"], "supercell_matrix": [[-2, -2, -1], [-4, 1, 0], [1, -1, -2]], "nearest_image_Å": 12.6, "means_over_directions_in_r²SCAN": {"optical_permittivity": 3.78, "static_permittivity": 11.0, "mean_longitudinal_optical_phonon_meV": 80}, "masses_of_one_band_and_valley_in_HSE06": {"electron": {"density_of_states": 0.27, "harmonic_mean": 0.27}, "hole": {"density_of_states": 3.7, "harmonic_mean": 3.6}}}, "notes_on_the_results": {"notes_with_values_in_HSE06_unless_they_name_another_method": ["In DD-r²SCAN the carrier changes its orbital on the defect between the minima. The curves keep to one orbital, so barriers beyond that change are less sure.", "In r²SCAN the level lies outside the gap, so one of the two charges would give up its carrier to a band."]}, "run_times": ["HSE06 relaxation and search for lower electronic states in our DFT code, 3 runs (170 atoms): 23 to 28 s each on one H100.", "HSE06 in our DFT code: both charges' relaxations, the points of both curves, and the searches for lower electronic states (170 atoms): 213 s on one H100.", "HSE06 relaxation of the perfect supercell, and band edges in the primitive cell, in our DFT code (170 atoms): 19 s on one H200.", "HSE06 electron–phonon couplings with the band edges in our DFT code (170 atoms): 154 s on one H100.", "DD-r²SCAN in our DFT code: both charges' relaxations, the points of both curves, and the searches for lower electronic states (170 atoms): 338 s on one H100.", "DD-r²SCAN relaxation of the perfect supercell, and band edges in the primitive cell, in our DFT code (170 atoms): 23 s on one H200.", "HISS in our DFT code: both charges' relaxations, the points of both curves, and the searches for lower electronic states (170 atoms): 330 s on one H100.", "HISS relaxation of the perfect supercell, and band edges in the primitive cell, in our DFT code (170 atoms): 51 s on one H200.", "r²SCAN in our DFT code: both charges' relaxations, the points of both curves, and the searches for lower electronic states (170 atoms): 830 s on 32 vCPUs (Intel Xeon 6975P-C).", "r²SCAN relaxation of the perfect supercell, and band edges in the primitive cell, in our DFT code (170 atoms): 30 s on 32 vCPUs (AMD EPYC)."]}